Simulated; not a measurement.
{"formula": "Y2CrTcSi2C", "space_group": "Cm", "property": "electric field gradients and quadrupole couplings", "method": {"name": "r²SCAN", "program": "dft", "known_error": "In our tests on 74 crystals, none a known magnet or with a U, 83 quadrupole couplings lay typically 10% from the measured ones, but small ones can be far off, and in four salts with nearly degenerate d orbitals Fe's Mössbauer splittings were mostly 1.6 to 3 times too large."}, "notes": ["The gradients are for atoms at rest. Vzz is the tensor's principal value of largest size. A coupling is the size of eQVzz/h, for the isotope's tabulated quadrupole moment Q (Stone, IAEA, INDC(NDS)-0833, 2021). A site's number counts its element's sites in the structure's order.", "The gradients are those of the magnetic state, whose order, uneven filling of the orbitals or slight distortion can give a site a gradient or an asymmetry that the structure's symmetry forbids. Where it makes a site's atoms differ, the largest is given. An NQR line leaves out the hyperfine field of that order, which would split it.", "The remaining notes are on the crystal's structure and ground state.", "r²SCAN puts the magnetic metals Cr, Fe and Co too low in energy beside many of their compounds, so one that has been made can seem unstable, most of all where that element is among its competing phases.", "r²SCAN can give a metal moments that are too large, or that the real one lacks, and can choose the wrong order."], "structure": {"cell": {"a": 10.796, "b": 3.883, "c": 6.959, "beta": 126.71}, "sites": [["Y", "2a", 0, 0, 0], ["Y", "2a", 0.1409, 0, 0.5915], ["Cr", "2a", 0.3659, 0, 0.212], ["Tc", "2a", 0.7758, 0, 0.3835], ["Si", "2a", 0.4283, 0, 0.614], ["Si", "2a", 0.7118, 0, 0.9792], ["C", "2a", 0.5668, 0, 0.295]], "relaxed_in": "r²SCAN", "starting_structure": "a calculated one from the Open Quantum Materials Database"}, "values": {"sites": {"Y1": {"Vzz_1e21_V_per_m2": 1.89, "asymmetry": 0.33}, "Y2": {"Vzz_1e21_V_per_m2": 1.01, "asymmetry": 0.29}, "Cr": {"Vzz_1e21_V_per_m2": -2.37, "asymmetry": 0.24, "Vzz_axis": "along a", "isotope": "53Cr", "quadrupole_coupling_size_MHz": 8.59, "highest_NQR_line_MHz": 4.34}, "Tc": {"Vzz_1e21_V_per_m2": 5.32, "asymmetry": 0.39, "isotope": "99Tc", "quadrupole_coupling_size_MHz": 16.6, "highest_NQR_line_MHz": 2.73}, "Si1": {"Vzz_1e21_V_per_m2": 2.69, "asymmetry": 0.62}, "Si2": {"Vzz_1e21_V_per_m2": 3.25, "asymmetry": 0.1}, "C": {"Vzz_1e21_V_per_m2": -2.88, "asymmetry": 0.58}}}, "ground_state": {"method": "r²SCAN", "program": "dft", "energy_above_hull_meV_per_atom": 12, "magnetic_order": "antiferromagnetic"}, "notes_on_the_results": {"notes": ["By Löwdin's projections, Cr's d orbitals hold 5.13 electrons, and dxy + dx²−y² − (dxz + dyz)/2 − dz² is +0.12, with z along the axis of Vzz. These counts move charge from anions to cations, so they compare only between sites with like neighbours, and to about 0.03 electron. A positive imbalance makes Vzz more positive, but uneven p orbitals, which aren't counted, often outweigh it.", "At Y1, Y2, Tc, Si1, Si2 and C, a coarser mesh of k-points may change the gradient by up to a quarter, or by 0.04 × 10²¹ V/m² where it is small."]}, "run_times": {"this_property": ["r²SCAN single point with electric field gradients, 2 runs (14 atoms, spin-polarised): 45 s (450 k-points) and 5.7 min (960 k-points) on 16 vCPUs.", "r²SCAN single point (14 atoms, 576 k-points, spin-polarised): 89 s on 16 vCPUs (AMD EPYC).", "Together these used 2.1 vCPU-hours."]}}